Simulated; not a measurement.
{"subject": "Diffusion of one Zn adatom at a close-packed step of Nb(110)", "series": ["Adatoms at a close-packed step of Nb(110), in which the adatom changes", "Zn adatoms at a close-packed step of metals' bcc (110) faces, in which the substrate's metal changes"], "substrate": "The cell has Nb₈₀ and one adatom, in 11.33 × 12.24 Å at 90°, and is 25.0 Å high. It was cut from the bcc crystal (a = 3.271 Å in PBEsol), with close-packed rows along x, and its lowest 40 atoms are held. The slab is the vicinal (5 4 1) face, whose straight steps have no kinks and lie only four or five rows apart. The clean slab was relaxed in each semilocal method, also from one random shake, which found nothing lower by over 0.02 eV. No other reconstruction was tried, whatever the real face does.", "method": {"PBEsol": "Plane-wave PAW in the DFT code, with a cutoff of 420 eV (the middle of a smooth one), 3 × 3 k-points centred on Γ, Gaussian smearing of 0.15 eV extrapolated to zero, and a dipole correction. Sites and saddles were run without spin, unless a test of each found a lower magnetic state. Each site and saddle is converged to 0.03 eV/Å on DFT's own forces, and each saddle's DFT curvature along its path is negative or nearly zero, unless a doubt says otherwise. Forces had an SCF tolerance of 1e-6 eV an atom, which is looser than the default. Each energy had the default, and the program's search for lower electronic states. In a magnetic slab that search keeps the order of the slab's moments.", "r²SCAN+rVV10": "Converged in the same way at its own lattice constant (+0.7%), with a cutoff of 450 eV. Its points began at PBEsol's, and it had no search of its own for other sites or paths.", "RPBE": "Converged in the same way at its own lattice constant (+1.8%), with a cutoff of 420 eV. Its points began at PBEsol's, and it had no search of its own for other sites or paths.", "search": "The learned potential PET-MAD-S v1.6.0, corrected to this case's 36 PBEsol points, proposed the structures. From 26 unlike places it found 4 sites and traced 5 paths between sites, and 2 exchanges with one surface atom, of which DFT followed the lowest if it came within about 0.6 eV of the hops. Every energy here is DFT's, but which sites a saddle joins, and the stability of each point in other directions, rest on that corrected potential.", "left_out": "The energies have no zero-point or thermal part, and no spin–orbit coupling. The cell is neutral, and the surface has no defects but those named."}, "known_errors": ["Against 5 measured barriers along steps, r²SCAN+rVV10's median error is 35% (0.27 eV), and against 10 measured Ehrlich–Schwoebel barriers it is 0.15 eV (120% of their mean size), with 0.68 eV the worst. PBEsol's are 39% and 136%, and RPBE's 30% and 98%. Always guessing the median measured value would err by 18% and 0.05 eV (44%), so both miss our marks. It was noticed afterwards that one measured descent probably counts from a trap at the step's brink. Counted so, r²SCAN+rVV10's median error falls to 0.10 eV (85%), which still misses. Real steps have kinks, at which descent can be easier. On flat faces, mostly of metals, r²SCAN+rVV10's barriers have a median error of 26% against 87 measurements, which misses our mark of 20%.", "Against 26 measured adsorption energies of metal atoms, nearly all on metals, r²SCAN+rVV10's median error is 26% (0.53 eV; always guessing the measured median gives 15%), and it binds too strongly in 21. That misses our mark of 10%.", "A harder search from other starts, begun on another potential, was made for 7 random cases of this sort (1 slower one had not ended, and may do worse). It changed none of 27 barriers by over 0.03 eV, and 1 more had a value in only one of the searches. Rearranged structures are only met by chance, and it met one over 0.1 eV below the usual search's lowest in none of those cases.", "In 4 random cases at steps, one more layer with a finer k-mesh and more vacuum changed barriers by a mean of 0.02 eV (4% of their mean size) and at most 0.05 eV, and adsorption energies by a mean of 0.01 eV (1% or less of their mean size) and at most 0.01 eV. It changed one case's Ehrlich–Schwoebel barriers by more, from +0.09 to -0.06 eV by a hop, and from -0.07 to -0.16 by exchange. Wider terraces weren't tried. "], "meanings": "An adsorption energy is from the clean slab and the free atom, and is negative where the atom binds. The terrace's hop runs along the step, between the first and second rows behind the edge's own. A barrier for descending counts from the lowest site at the brink, or from the terrace's if the brink has none. An Ehrlich–Schwoebel barrier is the descent's saddle less that of the terrace's hop. In an exchange the adatom takes the place of an atom of the edge, and pushes it out to the step's foot. Exchange on the terrace and along the foot isn't covered, though on some (100) faces it is the terrace's easier move.", "doubts": ["Some of these results are doubtful; see the notes after them."], "energies_eV": {"barrier for hopping on the terrace": {"PBEsol": 0.15, "r²SCAN+rVV10": 0.143, "RPBE": 0.101}, "barrier for hopping along the step's foot": {"PBEsol": 0.263, "r²SCAN+rVV10": 0.27, "RPBE": 0.206}, "barrier for descending by a hop": {"PBEsol": 0.434, "r²SCAN+rVV10": 0.466, "RPBE": 0.293}, "Ehrlich–Schwoebel barrier, by a hop": {"PBEsol": 0.32, "r²SCAN+rVV10": 0.397, "RPBE": 0.216}, "barrier for descending by exchange": {"PBEsol": 0.765, "r²SCAN+rVV10": 0.662, "RPBE": 0.796}, "Ehrlich–Schwoebel barrier, by exchange": {"PBEsol": 0.652, "r²SCAN+rVV10": 0.593, "RPBE": 0.72}, "energy at the step's foot, from the terrace": {"PBEsol": -0.634, "r²SCAN+rVV10": -0.634, "RPBE": -0.482}, "adsorption energy at the step's foot": {"PBEsol": -2.232, "r²SCAN+rVV10": -2.355, "RPBE": -1.461}}, "agreement_between_methods": ["The barrier for hopping along the step's foot spans 0.064 eV among these 3 methods, or 26% of their mean size.", "The adsorption energy at the step's foot spans 0.894 eV among these 3 methods, or 44% of their mean size.", "Of descent by a hop and descent by exchange, descent by a hop is lower in PBEsol, r²SCAN+rVV10 and RPBE.", "They agree on the sign of each energy that more than one of them gives."], "rates_per_second": {"about": "At 25, 100, 250 and 400 °C, for crossing one copy of that saddle from the site that its barrier counts from, by transition-state theory with no tunnelling or recrossing. Every method takes PBEsol's prefactors, which treat the adatom alone, on a held slab, as a quantum harmonic oscillator. The prefactors haven't been checked against measurements, and an error of 0.1 eV in a barrier changes a rate 49-fold at 25 °C and 5.6-fold at 400 °C.", "hopping on the terrace": {"prefactor": "1.4e12, 1.4e12, 1.4e12, 1.4e12 (from vibrations of 1.4, 2.7 and 4.4 THz at the site, and 2.5 and 4.6 THz across the saddle)", "note": "The barrier is under 3 kT from 250 °C in RPBE, and from 400 °C in PBEsol and r²SCAN+rVV10. The motion is then no longer by separate hops, and the rate is only a scale.", "PBEsol": "4.2e9, 1.4e10, 5.2e10, 1.1e11", "r²SCAN+rVV10": "5.5e9, 1.7e10, 6.0e10, 1.2e11", "RPBE": "2.8e10, 6.2e10, 1.5e11, 2.5e11", "fastest_over_slowest": "6.7, 4.6, 3, 2.3"}, "hopping along the step's foot": {"prefactor": "2.3e12, 2.3e12, 2.3e12, 2.3e12 (from vibrations of 2.2, 3.3 and 4.7 THz at the site, and 3.1 and 4.8 THz across the saddle)", "PBEsol": "8.2e7, 6.4e8, 6.6e9, 2.4e10", "r²SCAN+rVV10": "6.2e7, 5.1e8, 5.7e9, 2.2e10", "RPBE": "7.5e8, 3.7e9, 2.3e10, 6.5e10", "fastest_over_slowest": "12, 7.3, 4.1, 3"}, "descending by a hop": {"prefactor": "1.6e12, 1.6e12, 1.6e12, 1.6e12 (from vibrations of 1.0, 2.8 and 4.4 THz at the site, and 2.0 and 3.9 THz across the saddle)", "PBEsol": "7.5e4, 2.2e6, 1.1e8, 9.0e8", "r²SCAN+rVV10": "2.1e4, 8.2e5, 5.2e7, 5.2e8", "RPBE": "1.8e7, 1.8e8, 2.4e9, 1.0e10", "fastest_over_slowest": "8.4e2, 2.2e2, 46, 20"}, "descending by exchange": {"prefactor": "1.4e12, 1.4e12, 1.4e12, 1.4e12 (assumed to be that for hopping on the terrace, so these rates may be tenfold off or more)", "PBEsol": "1.7e-1, 6.7e1, 6.2e4, 2.7e6", "r²SCAN+rVV10": "9.3e0, 1.7e3, 6.0e5, 1.6e7", "RPBE": "5.1e-2, 2.6e1, 3.1e4, 1.6e6", "fastest_over_slowest": "1.8e2, 65, 20, 10"}}, "sites_and_saddles_in_PBEsol": {"terrace site": {"nearest_neighbours_A": "1 Nb at 2.67, 1 Nb at 2.68, 1 Nb at 2.81", "distance_beyond_the_edge's_row_A": -4.06, "height_over_the_edge's_row_A": 2.14, "most_displaced_atom_of_the_slab": "Nb, by 0.05 Å", "adatom's_Bader_charge_e": -0.21, "adatom's_Hirshfeld_moment_muB": 0.0, "change_in_the_work_function_eV": -0.13, "atoms_around_the_adatom_A": "Zn 0.00 0.00 0.00; Nb 1.30 0.74 -2.22; Nb -0.67 -1.95 -1.72; Nb -1.60 0.74 -2.19; Nb 2.16 -1.89 -1.69; Nb 0.35 3.29 -2.60"}, "saddle on the terrace": {"energy_over_the_terrace_site_eV": 0.15, "nearest_neighbours_A": "1 Nb at 2.63, 1 Nb at 2.65", "distance_beyond_the_edge's_row_A": -3.85, "height_over_the_edge's_row_A": 2.26, "most_displaced_atom_of_the_slab": "Nb, by 0.09 Å", "adatom's_Bader_charge_e": -0.17, "adatom's_Hirshfeld_moment_muB": 0.0, "change_in_the_work_function_eV": -0.19, "adatom's_rough_share_of_the_motion_along_the_path": 0.98, "atoms_around_the_adatom_A": "Zn 0.00 0.00 0.00; Nb -0.45 0.96 -2.41; Nb 0.55 -1.77 -1.89; Nb -2.29 -1.68 -1.83; Nb 2.40 0.88 -2.30; Nb -3.28 0.92 -2.35"}, "site at the brink": {"energy_over_the_terrace_site_eV": 0.036, "nearest_neighbours_A": "1 Nb at 2.64, 1 Nb at 2.68, 1 Nb at 3.02, 1 Nb at 3.03", "distance_beyond_the_edge's_row_A": -1.17, "height_over_the_edge's_row_A": 2.13, "most_displaced_atom_of_the_slab": "Nb, by 0.10 Å", "adatom's_Bader_charge_e": -0.22, "adatom's_Hirshfeld_moment_muB": 0.0, "change_in_the_work_function_eV": -0.06, "atoms_around_the_adatom_A": "Zn 0.00 0.00 0.00; Nb -0.88 -1.61 -1.90; Nb 1.02 1.00 -2.26; Nb -1.82 0.96 -2.21; Nb 1.93 -1.50 -1.79; Nb 0.06 -0.81 -4.22"}, "saddle of the descent by a hop": {"energy_over_the_terrace_site_eV": 0.47, "nearest_neighbours_A": "1 Nb at 2.71, 1 Nb at 2.74", "distance_beyond_the_edge's_row_A": 1.19, "height_over_the_edge's_row_A": 2.02, "most_displaced_atom_of_the_slab": "Nb, by 0.06 Å", "adatom's_Bader_charge_e": -0.07, "adatom's_Hirshfeld_moment_muB": 0.0, "change_in_the_work_function_eV": -0.18, "adatom's_rough_share_of_the_motion_along_the_path": 0.98, "atoms_around_the_adatom_A": "Zn 0.00 0.00 0.00; Nb -1.36 0.79 -2.21; Nb 1.49 0.77 -2.16; Nb 0.52 -1.11 -3.92; Nb 0.52 3.28 -2.58; Nb -2.31 -1.11 -3.96"}, "saddle of the descent by exchange": {"energy_over_the_terrace_site_eV": 0.802, "nearest_neighbours_A": "1 Nb at 2.61, 1 Nb at 2.67, 1 Nb at 2.73, 1 Nb at 2.88", "distance_beyond_the_edge's_row_A": -0.65, "height_over_the_edge's_row_A": 1.09, "most_displaced_atom_of_the_slab": "Nb, by 1.66 Å, with its neighbours 1 Nb at 2.42, 1 Nb at 2.57 Å", "adatom's_Bader_charge_e": -0.45, "adatom's_Hirshfeld_moment_muB": 0.0, "change_in_the_work_function_eV": 0.01, "adatom's_rough_share_of_the_motion_along_the_path": 0.29, "atoms_around_the_adatom_A": "Zn 0.00 0.00 0.00; Nb 0.07 -2.47 -0.84; Nb -1.33 1.85 -1.39; Nb 1.65 1.73 -1.33; Nb 2.60 -0.85 -0.90; Nb -2.86 -0.76 -1.02; Nb 0.66 -0.15 -3.11; Nb -2.16 -0.06 -3.34; Nb -1.28 -2.79 -2.83"}, "site at the step's foot": {"energy_over_the_terrace_site_eV": -0.634, "nearest_neighbours_A": "1 Nb at 2.59, 1 Nb at 2.79, 1 Nb at 2.80, 1 Nb at 2.93", "distance_beyond_the_edge's_row_A": 2.65, "height_over_the_edge's_row_A": -0.03, "most_displaced_atom_of_the_slab": "Nb, by 0.11 Å", "adatom's_Bader_charge_e": -0.35, "adatom's_Hirshfeld_moment_muB": 0.0, "change_in_the_work_function_eV": 0.01, "atoms_around_the_adatom_A": "Zn 0.00 0.00 0.00; Nb 1.04 0.73 -2.26; Nb -0.83 -2.00 -1.75; Nb -0.89 2.62 -0.42; Nb -1.86 0.70 -2.15; Nb 1.87 2.52 -0.44; Nb 1.97 -1.92 -1.72"}, "saddle along the step's foot": {"energy_over_the_terrace_site_eV": -0.37, "nearest_neighbours_A": "1 Nb at 2.58, 1 Nb at 2.77, 1 Nb at 2.82", "distance_beyond_the_edge's_row_A": 2.74, "height_over_the_edge's_row_A": 0.08, "most_displaced_atom_of_the_slab": "Nb, by 0.08 Å", "adatom's_Bader_charge_e": -0.27, "adatom's_Hirshfeld_moment_muB": 0.0, "change_in_the_work_function_eV": -0.01, "adatom's_rough_share_of_the_motion_along_the_path": 0.96, "atoms_around_the_adatom_A": "Zn 0.00 0.00 0.00; Nb -0.57 0.81 -2.38; Nb 0.51 -1.93 -1.92; Nb 0.40 2.73 -0.57; Nb 2.29 0.78 -2.25; Nb -2.31 -1.85 -1.84; Nb -2.36 2.61 -0.59; Nb -3.39 0.79 -2.33"}}, "clean_surface": {"work_function_eV": {"PBEsol": 4.31, "r²SCAN+rVV10": 4.35, "RPBE": 4.05}, "largest_Hirshfeld_moment_of_an_atom_muB": {"PBEsol": 0.0, "r²SCAN+rVV10": 0.54, "RPBE": 0.13}}, "free_atom": {"moment_muB": {"PBEsol": 0.0, "r²SCAN+rVV10": 0.0, "RPBE": 0.0}}, "notes_on_the_results": {"doubts": ["For the terrace site, saddle on the terrace and site at the step's foot, the program warned in r²SCAN+rVV10 that it couldn't confirm the electronic state as the lowest.", "The clean slab is magnetic in r²SCAN+rVV10 (up to 0.54 μB on an atom) and RPBE (up to 0.13 μB on an atom), but not in PBEsol. That magnetism may be an error of the functional, which its values then carry."]}, "run_times": ["r²SCAN+rVV10 relaxation of a bulk metal in the DFT code (1 atoms): 10 s on 8 vCPUs (AMD EPYC).", "r²SCAN+rVV10 relaxation of a clean slab (80 atoms): 3,319 s on 16 vCPUs (AMD EPYC).", "PBEsol relaxation of a bulk metal in the DFT code (1 atoms): 8 s on 8 vCPUs (AMD EPYC).", "PBEsol relaxation of a clean slab, 2 runs (80 atoms): 284 to 636 s each on 16 vCPUs (AMD EPYC).", "search for sites and paths on the learned potential PET-MAD-S v1.6.0 (81 atoms): 269 s on 8 vCPUs (AMD EPYC).", "PBEsol single points that steer the search in the DFT code, 5 runs (81 atoms): 15 to 19 s each on one H100.", "search for sites and paths on the learned potential PET-MAD-S v1.6.0, corrected to the DFT points so far, 3 runs (81 atoms): 202 to 533 s each on 8 vCPUs (AMD EPYC, Intel Xeon).", "PBEsol points that settle a minimum, and its search for lower states, in the DFT code, 3 runs (81 atoms): 38 to 48 s each on one H100.", "PBEsol points that settle a saddle, and its search for lower states, in the DFT code, 4 runs (81 atoms): 41 to 59 s each on one H100.", "PBEsol single point of a clean slab, with the search for lower states, in the DFT code (80 atoms): 527 s on 16 vCPUs (AMD EPYC).", "PBEsol states of a free atom in the DFT code (1 atoms): 11 s on 8 vCPUs (AMD EPYC).", "PBEsol single points for the adatom's vibrations in the DFT code, 6 runs (81 atoms): 22 to 28 s each on one H100.", "r²SCAN+rVV10 single point of a clean slab, with the search for lower states, in the DFT code (80 atoms): 2,177 s on 16 vCPUs (AMD EPYC).", "r²SCAN+rVV10 states of a free atom in the DFT code (1 atoms): 23 s on 8 vCPUs (AMD EPYC).", "r²SCAN+rVV10 points that settle a minimum, and its search for lower states, in the DFT code, 3 runs (81 atoms): 82 to 182 s each on one H100.", "r²SCAN+rVV10 points that settle a saddle, and its search for lower states, in the DFT code, 4 runs (81 atoms): 117 to 170 s each on one H100.", "RPBE relaxation of a bulk metal in the DFT code (1 atoms): 8 s on 8 vCPUs (AMD EPYC).", "RPBE relaxation of a clean slab, 2 runs (80 atoms): 337 to 969 s each on 16 vCPUs (AMD EPYC).", "RPBE single point of a clean slab, with the search for lower states, in the DFT code (80 atoms): 1,396 s on 16 vCPUs (AMD EPYC).", "RPBE states of a free atom in the DFT code (1 atoms): 7 s on 8 vCPUs (AMD EPYC).", "RPBE points that settle a minimum, and its search for lower states, in the DFT code, 3 runs (81 atoms): 57 to 63 s each on one H100.", "RPBE points that settle a saddle, and its search for lower states, in the DFT code, 4 runs (81 atoms): 60 to 82 s each on one H100."]}